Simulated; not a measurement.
{"formula": "C16H12N2O8", "space_group": "P-1", "property": "point defect", "of": {"defect": "C vacancy", "site": ["C", "2i", 0.3068, 0.1416, 0.0555]}, "method": {"name": "r²SCAN+rVV10 supercell at one k-point, searched from several starting structures in PBEsol, corrected for its size, and set against HSE06's band edges", "program": "VASP 6.6.1, with our DFT code for the band edges and the permittivity, and pydefect 0.10.1 for the correction"}, "notes": ["The remaining notes are on the crystal's structure and ground state.", "In a crystal of molecules, the gap in r²SCAN+rVV10 was typically 35 to 45% narrower than by G₀W₀ in our tests."], "caution": "Some of these results are doubtful; see the notes after them.", "structure": {"cell": {"a": 8.009, "b": 9.905, "c": 10.643, "alpha": 109.5, "beta": 95.32, "gamma": 111.68}, "sites": [["C", "2i", 0.0116, 0.2828, 0.444], ["C", "2i", 0.0396, 0.1712, 0.6302], ["C", "2i", 0.0665, 0.7506, 0.7943], ["C", "2i", 0.0426, 0.8982, 0.2849], ["C", "2i", 0.0543, 0.7821, 0.4536], ["C", "2i", 0.1078, 0.7974, 0.6879], ["C", "2i", 0.0997, 0.3767, 0.2259], ["C", "2i", 0.139, 0.4185, 0.1068], ["C", "2i", 0.1739, 0.4163, 0.4631], ["C", "2i", 0.2208, 0.4602, 0.3558], ["C", "2i", 0.2228, 0.922, 0.2784], ["C", "2i", 0.2365, 0.8097, 0.4455], ["C", "2i", 0.3068, 0.1416, 0.0555], ["C", "2i", 0.3188, 0.875, 0.3579], ["C", "2i", 0.3169, 0.9986, 0.1908], ["C", "2i", 0.343, 0.5871, 0.0243], ["H", "2i", 0.0346, 0.0654, 0.7749], ["H", "2i", 0.1632, 0.8132, 0.8945], ["H", "2i", 0.2358, 0.8995, 0.7074], ["H", "2i", 0.198, 0.155, -0.0012], ["H", "2i", 0.2393, 0.6222, 0.9903], ["H", "2i", 0.3157, 0.7778, 0.5093], ["H", "2i", 0.3504, 0.5604, 0.3751], ["H", "2i", 0.3689, 0.0774, 0.9861], ["H", "2i", 0.343, 0.4882, 0.9393], ["H", "2i", 0.4144, 0.2565, 0.1268], ["H", "2i", 0.4579, 0.8895, 0.3511], ["H", "2i", 0.4789, 0.686, 0.0662], ["O", "2i", 0.0338, 0.3457, 0.993], ["O", "2i", 0.2169, 0.0548, 0.1336], ["O", "2i", 0.2496, 0.5005, 0.6999], ["O", "2i", 0.3112, 0.172, 0.7237], ["O", "2i", 0.2967, 0.2162, 0.5384], ["O", "2i", 0.3016, 0.5416, 0.1375], ["O", "2i", 0.4467, 0.6262, 0.6071], ["O", "2i", 0.4685, 0.0099, 0.1737], ["N", "2i", 0.2288, 0.1885, 0.6306], ["N", "2i", 0.2994, 0.5207, 0.5994]], "relaxed_in": "r²SCAN+rVV10", "starting_structure": "a measured one from the Crystallography Open Database"}, "values": {"host_band_gap_eV": 3.24, "stable_charges": [0], "transition_levels": [], "formation_energy_with_fermi_level_at_valence_band_top_eV": {"0": 0.33}, "formation_energy_with_fermi_level_in_mid_gap_eV": 0.33, "growth_for_these_energies": {"chemical_potentials_from_elements_at_0_K_eV": {"C": 0.0}, "in_equilibrium_with": ["the phases into which the crystal would decompose, in its place", "elemental C", "solid CO₂ from the Materials Project", "solid H₂O from the Materials Project", "solid NH₄HCO₃ from the Materials Project"]}}, "ground_state": {"method": "r²SCAN+rVV10", "program": "our DFT code", "energy_above_hull_meV_per_atom": 406, "magnetic_order": "none"}, "notes_on_the_results": {"notes": ["Charges from +2 to −2 were calculated, in a supercell of 152 atoms whose images lie 10.2 Å apart. There, at one mean-value k-point, away from Γ, VASP relaxed 15 defect structures with PBEsol, and then, with r²SCAN+rVV10, the best at each charge that the defect held. A relaxation stops, often at its first step in the second functional, once it is predicted to gain under 4 meV more in the first or 8 meV in the second, and that gain is counted. One that runs out of steps may have up to 50 meV left. The size correction (after Kumagai and Oba) uses a static permittivity of 2.9 to 4.4 by axis. Of two sites it is on the one that is lowest at a charge of 0, by 1.04 eV in PBEsol. Its other charges were started only there, and on another site its levels may differ. Of the 16 sites that C has, only three were calculated.", "Aligned by the mean electrostatic potential, HSE06's valence-band top lies 0.36 eV below r²SCAN+rVV10's, and its conduction-band bottom 0.43 eV above r²SCAN+rVV10's, whose gap is 2.45 eV with the supercell's settings. Unless it is said below, a deep level stays put while those edges move, so its depth changes by that edge's shift.", "The defect is neutral at every Fermi level, with no level in the gap.", "At a charge of 0, one H atom nearby moves 1.1 Å, into the empty site, and then has 1 O at 0.98 Å, while 2 other H atoms move 0.8 to 1.1 Å, and 4 atoms have between them formed 1 H–H bond of 0.75 Å and 1 H–O bond of 0.98 Å.", "By these energies the crystal can't form from H₂, N₂ and O₂ at 1000 K and 1 bar (−0.71 eV for H, −1.03 eV for N and −1.10 eV for O), so, of the growths that its competing phases allow, the one that needs the least of those gases is taken, whether or not it is the best. These energies put the crystal 406 meV per atom above its competing phases of other formulas, so it is taken as level with them, which narrows the chemical potentials' range or fixes them.", "It didn't settle on every site, so a lower one may have been missed.", "No growth is in equilibrium with so unstable a crystal. Its own atoms' chemical potentials are on average 0.41 eV higher than those that are used, and one element's may be many times that, which would shift the formation energies, but not the levels.", "Only the nearest neighbours are listed, so longer bonds may be left out. HSE06 often makes so wide a gap too narrow, by a few tenths of an eV or, in the widest, by over 2 eV, so levels may lie further from one edge or both than is given, and one just inside the true gap may be missed. The edges' error also passes into the formation energies of charged states, and of those with a shallow or localised carrier.", "The remaining notes are on the crystal's structure and ground state.", "Its volume ends 5% smaller than in the measured structure from which it began. The calculation leaves out thermal and zero-point expansion."], "on_the_method": {"known_error": "This sort of defect wasn't checked systematically, but donors' levels deeper than 0.1 eV were 0.4 eV from measured ones on average, and anion vacancies' 0.6 eV; formation energies were 0.5 eV off for Schottky and Frenkel pairs, nearly all in halides, and a like calculation of neutral oxygen vacancies was 0.8 eV off."}}, "run_times": {"this_property": ["Our DFT code, r²SCAN single point, 2 runs (76 atoms): 18 s (18 k-points) and 54 s (60 k-points) on 16 vCPUs (Intel Xeon).", "Our DFT code, r²SCAN single point with band energies, 3 runs (76 atoms): from 26 s (36 k-points, bands at 4 k-points) to 76 s (18 k-points, bands at 70 k-points) on 16 vCPUs (Intel Xeon), summing to 2.5 min.", "Our DFT code, HSE06 single point with band energies (76 atoms, 12 k-points, bands at 4 k-points): 7.5 min on 32 vCPUs (Intel Xeon).", "Our DFT code, r²SCAN DFPT Γ-point phonons, permittivity and Born charges with their ground state (76 atoms, 36 k-points, further k-points of its own for the field's response): 13 min on 16 vCPUs (Intel Xeon).", "pydefect, finite-size charge corrections, 10 runs: 2 to 4 s each on 4 vCPUs, summing to 22 s.", "Its runs, timed or not, include those on the perfect crystal, and any on an element, but not those behind its hull of competing phases."]}}